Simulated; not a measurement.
{"formula": "IrAsP", "space_group": "P2_1/c", "property": "large polarons", "method": {"name": "r²SCAN, by Fröhlich's model and Feynman's solution of it, from the band masses, the Born charges and the vibrations at Γ", "program": "dft", "known_error": "In our tests on six simple semiconductors and halides, the electrons' coupling lay within 20% of the value that follows from measurements in five (listed by Devreese, arXiv:cond-mat/0004497) and was half of it in CuCl (whose measured phonon we took from memory), and holes, edges of d or f bands and compounds of Pb, Bi or Po weren't tested."}, "notes": ["Spin–orbit coupling is left out. Where an edge is made of the levels of Ir or As, other than s levels, it can change that carrier's mass severalfold, and the other values change with the mass.", "Masses are in electron masses, at the polar phonons' energy from each band edge, and α is the Fröhlich coupling. The model leaves out short-range forces, which can trap a carrier whatever its α.", "Here k is in the reciprocal vectors of the cell that is given."], "caution": "Some of these results are doubtful; see the notes after them.", "structure": {"cell": {"a": 5.946, "b": 5.946, "c": 6.011, "beta": 111.64}, "sites": [["Ir", "4e", 0.2178, 0.0091, 0.2059], ["As", "4e", 0.3425, 0.6208, 0.1338], ["P", "4e", 0.1586, 0.1286, 0.8184]], "relaxed_in": "r²SCAN", "starting_structure": "a calculated one, made by putting other elements into a structure from the Materials Project or the Crystallography Open Database and relaxing it with the learned potential PET-OMat"}, "values": {"electron_frohlich_coupling": 0.312, "electron_polaron_binding_meV": 12, "electron_polaron_mass_m_e": 1.1, "hole_frohlich_coupling": 0.188, "hole_polaron_binding_meV": 7.1, "hole_polaron_mass_m_e": 0.38, "mean_longitudinal_polar_phonon_meV": 37}, "ground_state": {"method": "r²SCAN", "program": "dft", "energy_above_hull_meV_per_atom": 0, "magnetic_order": "none"}, "notes_on_the_results": {"notes": ["ε∞ is 16.42 and ε₀ is 22.1, and 1/ε∞ − 1/ε₀, as a mean over directions, is 0.0156. The longitudinal polar modes that screen most lie between 29 and 56 meV.", "Electrons, at Γ: the conductivity mass is 1.1, and α uses ⟨√m⟩² = 1.1. Summed over the polar modes, α is 0.31, and with a mean phonon of 37 meV the length √(ħ/2mω) is 9.7 Å. The polaron is bound by 11.7 meV, and its mass is 1.1.", "Holes, at a point near k = (0.43, 0.49, −0.55): the conductivity mass is 0.36, and α uses ⟨√m⟩² = 0.39, over 2 bands. Summed over the polar modes, α is 0.19, and with a mean phonon of 37 meV the length √(ħ/2mω) is 16.1 Å. The polaron is bound by 7.1 meV, and its mass is 0.38. With the band's anisotropy, the coupling is taken to add to the polaron's mass as α = 0.21 would in a round band. By direction and band, the masses run from about 0.17 to 0.94 or more, so one mass stands for them only roughly.", "With so narrow a calculated gap, ε∞ and a light band's mass can be far off, and the polarons' values with them.", "The remaining notes are on the crystal's structure and ground state.", "At its size, the gap in r²SCAN is typically 20 to 40% too narrow, by our tests, and can be under half the real one."]}, "run_times": {"this_property": ["r²SCAN DFPT Γ-point phonons, permittivity and Born charges with their ground state (12 atoms, 120 k-points, further k-points of its own for the field's response): 1.8 min on 16 vCPUs (Intel Xeon).", "r²SCAN single point with band energies, 2 runs (12 atoms, 120 k-points): 16 s (bands at 393 k-points) and 17 s (bands at 105 k-points) on 16 vCPUs (AMD EPYC).", "r²SCAN single point with band energies, 2 runs (12 atoms, 120 k-points): 15 s (bands at 1 k-point) and 16 s (bands at 9 k-points) on 4 vCPUs (AMD EPYC).", "Together these used 40 vCPU-minutes."]}}